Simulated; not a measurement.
{"formula": "BaCuFeF7", "space_group": "Cc", "property": "lattice thermal conductivity", "of": {"temperature_K": 600}, "method": {"name": "the phonons' Boltzmann equation with three-phonon, four-phonon and isotope scattering but none by spins, and wave-like tunnelling between branches, on forces from r²SCAN+U", "program": "The DFT code, phono3py 4.13 and FourPhonon 1.3, with our own scripts for the force constants", "known_error": "In our tests near 300 K, some in PBEsol, crystals that were too anharmonic for this method or had imaginary modes came out at 0.3 to 4 times the measured value."}, "notes": ["The crystal is taken as perfectly ordered, and any mixing of its elements on one kind of site, as in a solid solution, would usually lower the conductivity, and greatly if their masses differ widely.", "The forces are those of the antiferromagnetic state that was calculated, at 0 K. Heat that the spins carry is left out, and so is their scattering of phonons. That scattering would lower the lattice's part, above all where the spins are disordered. In our test at 300 K, MnF₂, MnO and MnTe, and NiO and Fe₂O₃ with a U, came out at 0.7 to 1.4 times their measured conductivities, but Cr₂O₃ at 3.4 times.", "Wavevectors q are in the reciprocal axes of the conventional cell.", "The remaining notes are on the crystal's structure and ground state.", "A real form can lie above another if it is made at high pressure or temperature. DFT can also misrank two forms, as r²SCAN puts rutile above anatase, and hcp Co above bcc.", "r²SCAN+U can choose the wrong magnetic order, or give one to a crystal that really has none."], "caution": "Some of these results are doubtful; see the notes after them.", "values": {"conductivity_W_per_m_K": null}, "structure": {"cell": {"a": 10.723, "b": 10.044, "c": 5.602, "beta": 119.07}, "sites": [["Ba", "4a", 0, 0.1831, 0], ["Cu", "4a", 0.1891, 0.4039, 0.6271], ["Fe", "4a", 0.3137, 0.1106, 0.8532], ["F", "4a", 0.0093, 0.3182, 0.5206], ["F", "4a", 0.1269, 0.4239, 0.2353], ["F", "4a", 0.1301, 0.046, 0.7508], ["F", "4a", 0.2638, 0.2764, 0.971], ["F", "4a", 0.266, 0.1976, 0.5172], ["F", "4a", 0.3718, 0.4586, 0.7259], ["F", "4a", 0.3728, 0.0463, 0.2291]], "relaxed_in": "r²SCAN+U (U = 2.5 eV on Fe)", "starting_structure": "a calculated one from the Open Quantum Materials Database"}, "ground_state": {"method": "r²SCAN+U", "program": "dft", "energy_above_hull_meV_per_atom": 11, "magnetic_order": "antiferromagnetic"}, "notes_on_the_results": {"notes": ["The conductivity isn't settled, since at 600 K the calculated widths of its phonons are on average 12.4% of their frequencies, and we trust this perturbation theory only up to 8%. The fitted force constants give no imaginary phonon.", "The solution itself came to 1.02 W/(m K), as a mean over directions. That and the figures below may be far off, and count as no values. In our tests, crystals that were too anharmonic mostly came out at 0.4 to 0.9 times their measured conductivities, but CuI at 4 times. The force constants were fitted to the forces in 70 randomly displaced supercells, with Born charges found by perturbation theory with PBEsol+U, on the crystal as relaxed in that, with a U of 7 eV on Cu and 3.5 eV on Fe.", "By direction, the solution came to 1.08 W/(m K) along a, 1.03 along b and 0.95 along c.", "The heat capacity is 3.02 MJ/(m³ K). In displacements as large as classical thermal motion's, the cubic forces are 29% of the harmonic ones. The strongest bonds set that figure, which says little of a loosely held atom. Over all the modes, most of which carry little heat, the phonons' widths are on average 12.4% of their frequencies. Four-phonon collisions make 18% of the scattering of those that carry the heat.", "Half of the heat is carried by phonons below 39 cm⁻¹, and nine tenths below 151, in a spectrum that reaches 590. Half is carried by free paths of over 6.7 nm, in modes that hold 0.41% of the heat capacity. Half is carried by phonons that are faster than 2.3 km/s, and half by those that live longer than 2.7 ps. These medians follow whichever modes still carry the heat, so more scattering can raise them.", "By frequency, in steps of 50 cm⁻¹ from zero, the shares of the heat are 69, 18, 4, 2, 1, 1 and 1%, with 5% above 350. By branch, counted from the lowest at each wavevector, the first 6 carry 26, 29, 25, 2, 1 and 1%, and the other 54 together 16%.", "These are the 8 modes with the largest shares of the heat on this mesh of 350 wavevectors, each with its number of equivalent wavevectors, its frequency, speed and lifetime, and their joint share: branch 3 at q = (1/5, 0, 0), ×2, 35 cm⁻¹, 4.8 km/s, 5.9 ps, 4.9%; branch 3 at q = (0, 1/5, 0), ×2, 30 cm⁻¹, 4.4 km/s, 6.1 ps, 4.1%; branch 3 at q = (1/5, 1/5, 0), ×4, 44 cm⁻¹, 4.2 km/s, 3.3 ps, 3.8%; branch 2 at q = (1/5, 0, 0), ×2, 18 cm⁻¹, 2.6 km/s, 12 ps, 3.0%; branch 2 at q = (1/5, 1/5, 0), ×4, 26 cm⁻¹, 2.6 km/s, 6.5 ps, 2.9%; branch 3 at q = (1/5, 0, −1/7), ×2, 39 cm⁻¹, 4.2 km/s, 3.3 ps, 2.8%; branch 2 at q = (0, 1/5, 0), ×2, 18 cm⁻¹, 2.7 km/s, 9.7 ps, 2.4%; branch 3 at q = (1/5, 1/5, −1/7), ×4, 48 cm⁻¹, 3.9 km/s, 2.1 ps, 2.3%. The modes nearest Γ also stand for the longer waves that the mesh misses, so their shares, and those of the lowest frequencies, depend on the mesh. The four-phonon rates are sampled at random, so the lifetime and share of a mode that is scattered mostly that way can be far off.", "It would be 9% higher without four-phonon scattering, the same with one isotope of each element, and the same by relaxation times. Tunnelling between modes gives 60% of it, or 0.61 W/(m K), which is left out of the shares of the heat above. Our own correction for the longest sound waves, which phono3py's mesh samples poorly, gives 7% of the conductivity. In grains of 100 nm, whose walls scatter every phonon, it is 0.98 W/(m K), or 96% as much. That includes 0.61 W/(m K) of tunnelling, which was calculated again with the walls' scattering added to the modes' widths. Of the heat in those grains, tunnelling aside, half is carried below 42 cm⁻¹ and nine tenths below 185, and the lowest three branches carry 79%. With tunnelling, the conductivity within such a grain is 1.03 W/(m K) along a, 0.99 along b and 0.92 along c. Tunnelling isn't calculated again for the mean values without four-phonon scattering and with one isotope of each element, but is held at 0.61 W/(m K).", "By the fitted force constants, the lowest optical mode at Γ is 68 cm⁻¹, with 74% of its kinetic energy on Ba and 15% on F; and the lowest mode of the waves that double the cell, at q = (1/2, 1/2, 0), is 52 cm⁻¹, with 48% of its kinetic energy on Ba, 24% on F and 22% on Cu. A mode can be low because its atoms are heavy, so these shares needn't show which atom is held most loosely.", "At 600 K its phonons are strongly damped. Heat then also shifts their frequencies, which is left out, and can change the value by a third or more.", "A separate calculation of its harmonic spectrum, by frozen waves, found no imaginary mode at its own wavevectors.", "The remaining notes are on the crystal's structure and ground state.", "The crystal lies 11 meV per atom above another structure of this formula, one from the Materials Project in space group C2.", "The crystal has moments on Cu, which has no U, and in our tests on such compounds the gap in r²SCAN+U was typically a third of HSE06's."]}, "run_times": {"this_property": ["Drawing of randomly displaced supercells: 5 s on 4 vCPUs (Intel Xeon).", "r²SCAN+U single point, 74 runs (spin-polarised): from 91 s (120 atoms, 6 k-points) to 15 min (200 atoms, 9 k-points) on 16 vCPUs, summing to 4.3 h.", "PBEsol+U single point, 3 runs (40 atoms, spin-polarised): from 17 s (20 k-points) to 48 s (84 k-points) on 16 vCPUs (AMD EPYC), summing to 83 s.", "PBEsol+U search for the lowest filling of the orbitals (40 atoms, 6 k-points, spin-polarised, light settings): 2.0 min on 4 vCPUs (AMD EPYC).", "PBEsol+U relaxation (40 atoms, 20 k-points, spin-polarised, 8 steps): 41 s on 16 vCPUs (AMD EPYC).", "PBEsol+U single point with band energies, 2 runs (40 atoms, 84 k-points, spin-polarised): 72 s (bands at 16 k-points) and 2.4 min (bands at 76 k-points) on 16 vCPUs (AMD EPYC).", "PBEsol+U DFPT permittivity and Born charges with their ground state (40 atoms, 36 k-points, further k-points of its own for the field's response, spin-polarised): 2.8 min on 16 vCPUs (Intel Xeon).", "phono3py and FourPhonon, phonon Boltzmann transport with three-phonon scattering and randomly sampled four-phonon processes, after a fit of force constants to given forces (20 atoms, 350 three-phonon q-points): 11 min on 16 vCPUs (Intel Xeon).", "Together these used 74 vCPU-hours."]}}